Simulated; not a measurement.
{"material": "amorphous Al₅₁La₃₃Ta₁₆ oxide", "family": "amorphous high-κ oxides", "design": {"base": "Al", "second": "Ta", "second_percent": 16, "third": "La", "third_percent": 33, "fourth": null, "fourth_percent": 0, "nitrogen": 0}, "nominal_atomic_percent": {"Al": 19.17, "La": 12.41, "O": 62.41, "Ta": 6.02}, "method": "One cell of this glass, which learned potentials quenched from the melt and DFT then relaxed. One cell's values scatter about the glass's. Springs kept the hot anions from pairing. So fast a quench leaves more disorder than a real glass has, and the composition may really crystallise or unmix. VASP then calculated the cells in r²SCAN+rVV10 at one k-point, without spin. A cell counts as relaxed if no force is over 0.15 eV/Å. A learned potential proposes how the ions follow a strain or a field, and directions in which it slides are pinned. That can leave one cell's modulus a fifth too high. The moduli are Voigt's averages, an upper bound. Neighbours are counted within 1.32 times the cation's usual distance to its three nearest anions, and their means are over the cations. The mean bond length averages each kind of bond's median. The formation energy is from the elements' crystals and molecules, whose runs had their own cutoff and k-meshes, with no correction. The electrons' responses are plain r²SCAN's. The spectrum is of independent electrons on a finer mesh, with the empty bands raised by HSE06's shift. Tauc's line is fitted where α is 30,000 to 200,000 per cm, and no gap is given where it ends well below the cells' lowest transitions. The index is at 633 nm, from ε∞ in a finite field, with that spectrum's dispersion.", "check_against_measurements": {"summary": "Against measurements on dense films and bulk glasses of oxides and oxynitrides, this method's mean error, and its root-mean-square error in a change, were: density 1% low and 5% (45 cases); Young's modulus 18% low and 21% (29 cases); index 1% high and 3% (34 cases); dielectric constant κ 3% low and 37% (76 cases); Tauc gap 13% low and 23% (31 cases, and 1 with no value). Over amorphous materials of all sorts, they were 1% high and 2% for 50 bond lengths, and 1% high and 13% for 53 coordination numbers. No formation energy or thermal conductivity was compared.", "properties": {"density": {"bar": "met", "least_change_taken_as_resolved": "12%"}, "Young's modulus": {"bar": "missed, with an error in a change of 21% (23% among films), against a bar of 11% and 64% for predicting no change", "least_change_taken_as_resolved": "26%"}, "refractive index": {"bar": "missed, with an error in a change of 4.1% among films, against a bar of 3.5% and 19% for predicting no change", "least_change_taken_as_resolved": "7%"}, "dielectric constant κ": {"bar": "missed, with an error in a change of 37% (45% among films), against a bar of 15% and 90% for predicting no change", "least_change_taken_as_resolved": "57%"}, "Tauc gap": {"bar": "missed, with an error in a change of 23%, against a bar of 9% and 39% for predicting no change", "least_change_taken_as_resolved": "26%"}, "mean bond length": {"bar": "missed, with an error in a change of 2.7% among films, against a bar of 2% and 22% for predicting no change", "least_change_taken_as_resolved": "4%"}, "mean coordination number": {"bar": "missed, with an error in a change of 13% (15% among films), against a bar of 10% and 69% for predicting no change", "least_change_taken_as_resolved": "17%"}}}, "known_limit": "In the comparison with measurements, five of nine films with much La or Zr had a calculated κ of 1.6 to 1.8 times the measured one, though two of LaLuO₃ had a third too little. So a rise in κ that comes from adding either may not be real.", "atoms_in_the_cell": {"Al": 19, "La": 13, "O": 63, "Ta": 6}, "density_g_per_cm3": 5.389, "youngs_modulus_gpa": 99.511, "mean_coordination": 5.605, "mean_bond_length_angstrom": 2.151, "formation_energy_ev_per_atom": -3.405, "bulk_modulus_gpa": 98.623, "shear_modulus_gpa": 37.359, "failures": [], "structure_from_the_learned_potential": {"cubic_cell_side_angstrom": 11.081, "positions_angstrom": {"Al": [[10.041, 7.478, 5.521], [1.134, 10.223, 1.631], [4.736, 2.505, 10.767], [3.222, 7.646, 8.832], [0.768, 7.321, 2.79], [6.562, 6.1, 2.415], [9.455, 5.399, 3.614], [6.013, 0.82, 2.002], [3.93, 9.219, 5.955], [4.443, 4.064, 5.812], [7.703, 10.411, 10.744], [8.793, 8.018, 1.934], [9.24, 0.167, 1.707], [4.088, 9.451, 2.719], [10.349, 4.198, 6.116], [10.498, 6.4, 0.597], [5.673, 7.792, 0.175], [3.849, 6.681, 4.137], [10.283, 9.768, 4.013]], "La": [[7.285, 2.462, 4.905], [8.112, 3.305, 1.091], [3.24, 1.964, 3.105], [10.798, 1.326, 9.987], [10.911, 8.812, 9.686], [9.563, 5.378, 8.897], [3.487, 10.456, 10.546], [6.899, 9.308, 4.484], [3.487, 5.846, 1.091], [2.449, 3.761, 8.991], [4.453, 1.101, 7.329], [1.62, 6.298, 6.591], [6.215, 8.773, 8.199]], "O": [[2.387, 6.908, 3.258], [0.929, 5.853, 1.44], [0.343, 4.383, 7.472], [2.438, 3.992, 2.139], [0.69, 8.54, 1.511], [9.767, 1.743, 0.896], [7.836, 4.946, 2.927], [6.079, 6.168, 0.721], [7.061, 0.279, 9.409], [3.515, 5.488, 5.367], [7.469, 6.42, 8.121], [2.56, 6.041, 8.656], [4.475, 10.23, 8.617], [0.163, 8.244, 4.311], [8.988, 9.602, 2.717], [10.286, 3.764, 2.991], [3.453, 7.992, 7.079], [11.0, 10.928, 2.736], [4.976, 5.909, 3.089], [9.215, 9.117, 5.423], [9.235, 7.621, 0.308], [9.168, 1.144, 8.027], [0.93, 2.099, 2.363], [7.214, 7.711, 2.618], [2.11, 8.776, 9.543], [6.453, 2.721, 10.372], [6.6, 2.335, 7.349], [5.406, 10.103, 6.169], [10.002, 6.767, 2.574], [3.947, 4.041, 10.887], [2.696, 10.515, 5.979], [8.581, 6.577, 4.93], [1.661, 1.532, 7.732], [3.825, 1.645, 9.548], [2.711, 10.483, 2.384], [4.686, 7.588, 9.79], [1.154, 10.892, 11.079], [5.381, 10.639, 3.05], [9.984, 2.692, 5.326], [9.929, 4.721, 0.557], [9.445, 10.449, 11.012], [7.434, 0.255, 1.161], [4.443, 8.509, 1.278], [10.599, 7.249, 7.158], [0.935, 3.194, 10.836], [6.794, 8.965, 10.662], [10.77, 5.5, 4.945], [0.027, 6.581, 10.01], [8.954, 1.23, 3.286], [6.474, 2.31, 2.761], [4.622, 1.318, 1.023], [4.182, 8.494, 4.301], [6.315, 7.54, 5.992], [1.392, 1.67, 4.85], [8.908, 3.146, 9.608], [0.041, 10.452, 7.532], [4.581, 2.526, 4.927], [3.888, 3.477, 7.327], [10.586, 0.104, 5.188], [6.139, 4.62, 5.75], [7.801, 0.239, 5.785], [8.725, 4.568, 6.681], [8.577, 9.452, 8.104]], "Ta": [[9.196, 10.657, 6.866], [7.54, 2.027, 8.888], [1.192, 0.442, 6.357], [7.313, 5.964, 6.323], [0.616, 3.844, 1.473], [10.699, 1.812, 3.77]]}}, "structure_relaxed_by_dft": {"cubic_cell_side_angstrom": 11.078, "positions_angstrom": {"Al": [[10.02, 7.518, 5.552], [1.14, 10.226, 1.641], [4.721, 2.513, 10.762], [3.216, 7.633, 8.797], [0.766, 7.32, 2.826], [6.561, 6.095, 2.436], [9.469, 5.396, 3.628], [6.024, 0.827, 1.983], [3.917, 9.223, 5.929], [4.467, 4.046, 5.822], [7.711, 10.396, 10.724], [8.786, 8.021, 1.949], [9.236, 0.174, 1.698], [4.098, 9.451, 2.705], [10.347, 4.164, 6.121], [10.505, 6.413, 0.621], [5.668, 7.772, 0.159], [3.857, 6.668, 4.161], [10.269, 9.783, 4.021]], "La": [[7.292, 2.479, 4.885], [8.109, 3.316, 1.085], [3.241, 1.961, 3.105], [10.803, 1.331, 9.977], [10.92, 8.801, 9.657], [9.583, 5.372, 8.908], [3.481, 10.458, 10.536], [6.891, 9.327, 4.484], [3.474, 5.833, 1.103], [2.437, 3.76, 8.96], [4.453, 1.091, 7.323], [1.606, 6.284, 6.529], [6.213, 8.753, 8.183]], "O": [[2.341, 6.865, 3.374], [0.942, 5.851, 1.462], [0.335, 4.358, 7.487], [2.449, 3.98, 2.147], [0.721, 8.535, 1.547], [9.778, 1.756, 0.902], [7.841, 4.941, 2.955], [6.093, 6.159, 0.734], [7.062, 0.297, 9.416], [3.543, 5.468, 5.392], [7.49, 6.417, 8.124], [2.52, 6.042, 8.61], [4.467, 10.2, 8.605], [0.138, 8.253, 4.333], [8.993, 9.608, 2.718], [10.288, 3.76, 2.985], [3.439, 7.984, 7.039], [11.001, 10.933, 2.739], [4.964, 5.902, 3.089], [9.189, 9.131, 5.434], [9.233, 7.63, 0.324], [9.152, 1.168, 8.019], [0.938, 2.091, 2.344], [7.219, 7.701, 2.649], [2.117, 8.767, 9.529], [6.437, 2.741, 10.377], [6.584, 2.33, 7.345], [5.4, 10.096, 6.156], [10.007, 6.765, 2.58], [3.922, 4.051, 10.872], [2.707, 10.531, 5.962], [8.604, 6.575, 4.947], [1.665, 1.544, 7.722], [3.81, 1.634, 9.553], [2.722, 10.492, 2.381], [4.68, 7.555, 9.77], [1.157, 10.893, 0.003], [5.39, 10.641, 3.031], [9.954, 2.679, 5.312], [9.945, 4.728, 0.575], [9.455, 10.456, 10.999], [7.439, 0.249, 1.144], [4.438, 8.493, 1.269], [10.591, 7.257, 7.179], [0.938, 3.195, 10.815], [6.771, 8.966, 10.651], [10.78, 5.455, 4.951], [0.036, 6.583, 10.031], [8.942, 1.213, 3.278], [6.489, 2.319, 2.737], [4.622, 1.332, 1.025], [4.183, 8.496, 4.276], [6.324, 7.534, 5.975], [1.372, 1.683, 4.84], [8.912, 3.158, 9.623], [0.029, 10.46, 7.535], [4.587, 2.509, 4.928], [3.911, 3.46, 7.333], [10.57, 0.109, 5.191], [6.15, 4.614, 5.745], [7.786, 0.263, 5.766], [8.728, 4.554, 6.678], [8.544, 9.469, 8.09]], "Ta": [[9.182, 10.681, 6.859], [7.531, 2.043, 8.89], [1.187, 0.446, 6.346], [7.328, 5.957, 6.324], [0.613, 3.841, 1.468], [10.69, 1.813, 3.748]]}}, "run_times": ["melt and quench on the learned potential PET-MAD-S 1.6 (with VASP's single points, to correct its pressure), 6 runs (96 to 101 atoms): 6,008 to 7,592 s each on 4 vCPUs (AMD EPYC).", "r²SCAN+rVV10 relaxation in VASP, 6 runs (96 to 101 atoms): 301 to 1,436 s each on 16 vCPUs (AMD EPYC, Intel Xeon).", "r²SCAN response to a field in VASP, 4 runs (101 atoms): 1,700 to 2,958 s each on 16 vCPUs (AMD EPYC, Intel Xeon).", "r²SCAN+rVV10 force constants in VASP, 4 runs (101 atoms): 595 to 2,425 s each on 16 vCPUs (AMD EPYC, Intel Xeon).", "r²SCAN+rVV10 elastic constants in VASP, 6 runs (96 to 101 atoms): 1,188 to 3,339 s each on 16 vCPUs (AMD EPYC, Intel Xeon).", "HSE06 levels in VASP, 4 runs (101 atoms): 260 to 419 s each on 16 vCPUs (AMD EPYC, Intel Xeon).", "r²SCAN optical spectrum in VASP, 4 runs (101 atoms): 662 to 1,164 s each on 16 vCPUs (AMD EPYC, Intel Xeon)."]}